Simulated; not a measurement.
{"formula": "SiAsSe3", "space_group": "R-3", "property": "vacancy", "of": {"defect": "Si vacancy", "charge": 0}, "method": {"name": "r²SCAN+rVV10 supercell, relaxed in a fixed cell", "program": "dft", "known_error": "In 25 pure metals the vacancy's energy was 0.3 eV from the measured one on average and up to 1.1 eV off, and five vacancies other than O's in compounds with a gap were 0.2 to 1.1 eV too low; no alloy or metallic compound was checked, and of magnetic compounds only two oxides, whose O vacancies were 0.3 and 0.9 eV too high."}, "notes": ["It is in a supercell of 70 atoms that repeats every 12.2 Å.", "In the compound the chemical potential of Si is at most its element's, and wherever it is lower, the vacancy costs less by as much.", "This functional tends to spread holes that may really be localised, with a distortion and a deep level, and no starting structure was made to localise a single one.", "Only the neutral defect was calculated, though in a crystal with a gap a charged one may cost less.", "The remaining notes are on the crystal's structure and ground state.", "The gap in r²SCAN+rVV10 is typically 20 to 30% too narrow, by our tests."], "caution": "Some of these results are doubtful; see the notes after them.", "structure": {"cell": {"a": 6.425, "c": 21.658}, "sites": [["As", "6c", 0, 0, 0.1943], ["Si", "6c", 0, 0, 0.447], ["Se", "18f", -0.0115, 0.3287, 0.5893]], "relaxed_in": "r²SCAN+rVV10", "starting_structure": "a guess, made by putting other elements into a known structure and scaling its cell"}, "values": {"formation_energy_with_its_atom_put_in_its_element_eV": 1.21, "the_same_with_no_atom_moved_eV": 4.32, "element_as": "Si (space group Fd-3m)", "change_of_net_moment_muB": 0.0}, "ground_state": {"method": "r²SCAN+rVV10", "program": "dft", "energy_above_hull_meV_per_atom": 66, "magnetic_order": "none"}, "notes_on_the_results": {"notes": ["Relaxing moves the nearest atoms: 3 Se by 0.29 Å inwards; 1 Si by 1.14 Å inwards. The distances that shorten by 0.4 Å or more, to under 3.6 Å, are 3 Se–Si from 3.76 to 2.47 Å, 6 As–Se from 3.35 to 2.90 Å and 6 Se–Se from 4.42 to 3.59 Å.", "The crystal's gap in r²SCAN+rVV10 is 1.37 eV, and the vacancy leaves 2.0 holes in the valence band or near it. Electrons or holes crowd the band of so small a cell, and an estimate of that, 0.38 eV, has been taken off the energy. Even so, the vacancy's energy can lie 0.5 eV from a lone one's.", "A learned potential (PET-OMat) gave DFT its first guess, and found no other low minimum by pushing the atoms around this vacancy. From the undistorted crystal, DFT reached the same energy. Two further starting structures for DFT had a new bond between two of the vacancy's anions, or one anion moved into the empty site. Those gave no clearly lower form. Also relaxed: the same site from a starting structure with bonded anions, 0.87 eV higher (its largest move is Se's 1.62 Å and its shortest new contact is Se–Si at 2.32 Å).", "The remaining notes are on the crystal's structure and ground state.", "The crystal's relaxation moved far from the starting structure."]}, "run_times": {"this_property": ["The learned potential PET-OMat, relaxations of a supercell with a vacancy (69 atoms, 1 defect position): 77 s on 16 vCPUs (AMD EPYC).", "r²SCAN+rVV10 relaxation in a fixed cell, 5 runs (4 k-points): from 30 s (70 atoms, 6 steps) to 80 s (69 atoms, 13 steps) on 16 vCPUs (AMD EPYC), summing to 4.7 min.", "r²SCAN+rVV10 single point, 10 runs (69 atoms): from 14 s (4 k-points) to 57 s (4 k-points, spin-polarised) on 16 vCPUs (AMD EPYC), summing to 6.5 min.", "r²SCAN+rVV10 single point, 2 runs (10 atoms): 7 s (28 k-points) and 14 s (189 k-points) on 4 vCPUs (AMD EPYC).", "Together these used 3.3 vCPU-hours.", "Its runs, timed or not, include those on the perfect crystal, but not any shared ones behind its element's energy."]}}